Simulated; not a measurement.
{"formula": "Sr3Ir2In3", "space_group": "Cmcm", "property": "electric field gradients and quadrupole couplings", "method": {"name": "r²SCAN", "program": "dft", "known_error": "These runs use's own PAW data, which differ from the ground state's."}, "notes": ["The gradients are for atoms at rest. Vzz is the tensor's principal value of largest size. A coupling is the size of eQVzz/h, for the isotope's tabulated quadrupole moment Q (Stone, IAEA, INDC(NDS)-0833, 2021). A site's number counts its element's sites in the structure's order.", "Spin–orbit coupling is left out, which can move the gradients at and beside Ir and In. In our tests it moved some heavy elements' by next to nothing, and Bi's in Bi₂Se₃ by over half."], "caution": "Some of these results are doubtful; see the notes after them.", "structure": {"cell": {"a": 4.49, "b": 11.657, "c": 16.677}, "sites": [["Sr", "4c", 0, 0.1445, 0.25], ["Sr", "8f", 0, 0.4378, 0.1063], ["Ir", "8f", 0, 0.2736, 0.6115], ["In", "4c", 0, 0.8455, 0.25], ["In", "8f", 0, 0.1577, 0.0358]], "relaxed_in": "r²SCAN", "starting_structure": "a calculated one from the Alexandria database"}, "values": {"sites": {"Sr1": {"Vzz_1e21_V_per_m2": 3.76, "asymmetry": 0.17, "isotope": "87Sr", "quadrupole_coupling_size_MHz": 27.7, "highest_NQR_line_MHz": 4.61}, "Sr2": {"Vzz_1e21_V_per_m2": 5.32, "asymmetry": 0.96, "isotope": "87Sr", "quadrupole_coupling_size_MHz": 39.2, "highest_NQR_line_MHz": 6.03}, "Ir": {"Vzz_1e21_V_per_m2": -10.5, "asymmetry": 0.23, "Vzz_axis": "towards a neighbouring In", "isotope": "191Ir", "quadrupole_coupling_size_MHz": 207, "highest_NQR_line_MHz": 104}, "In1": {"Vzz_1e21_V_per_m2": 19.8, "asymmetry": 0.86, "isotope": "115In", "quadrupole_coupling_size_MHz": 370, "highest_NQR_line_MHz": 57.8}, "In2": {"Vzz_1e21_V_per_m2": 8.92, "asymmetry": 0.79, "isotope": "115In", "quadrupole_coupling_size_MHz": 166, "highest_NQR_line_MHz": 26.3}}}, "ground_state": {"method": "r²SCAN", "program": "dft", "energy_above_hull_meV_per_atom": 46, "magnetic_order": "none"}, "notes_on_the_results": {"notes": ["At Ir, a coarser mesh of k-points changes the gradient by 5%.", "By Löwdin's projections in the DFT code, Ir's d orbitals hold 8.27 electrons, and dxy + dx²−y² − (dxz + dyz)/2 − dz² is +0.11, with z along the axis of Vzz. These counts move charge from anions to cations, so they compare only between sites with like neighbours, and to about 0.03 electron. A positive imbalance makes Vzz more positive, but uneven p orbitals, which aren't counted, often outweigh it.", "The gradient at Ir is less sure than the known error says.", "At Sr1, Sr2, In1 and In2, a coarser mesh of k-points may change the gradient by up to a quarter, or by 0.04 × 10²¹ V/m² where it is small.", "Where the asymmetry is near 1, Vzz's sign and axis say little."]}, "run_times": {"this_property": ["r²SCAN single point with electric field gradients (16 atoms, 480 k-points): 2.6 min on 4 vCPUs (Intel Xeon).", "r²SCAN single point with electric field gradients on a coarser k-mesh as a check (16 atoms, 216 k-points): 91 s on 4 vCPUs (Intel Xeon).", "r²SCAN single point (16 atoms, 216 k-points): 24 s on 16 vCPUs (AMD EPYC).", "Together these used 23 vCPU-minutes."]}}